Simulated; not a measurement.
{"formula": "AgBSe2", "space_group": "I-42d", "property": "electronic permittivity and Born charges", "method": {"name": "HSE06 perturbation theory, with the ions held, on the structure from r²SCAN", "program": "dft", "known_error": "In our tests of HSE06 on 19 crystals without moments, the electronic permittivity was typically 2% from the measured one, and at worst 35% too low."}, "notes": ["The indices and the reflectance, at normal incidence, hold well below the gap and above the vibrations, and the polarisability is by Clausius and Mossotti's relation. A single permittivity is a mean over directions, and the single index and the reflectance follow from the mean electronic permittivity. The principal indices are listed lowest first, and the birefringence is their spread.", "Tensors have x along a and y in the plane of a and b, and a Born tensor is that of the atom at its site's listed position, with a row for each direction of the field.", "The structure's stability wasn't tested in HSE06.", "The remaining notes are on the crystal's structure and ground state.", "r²SCAN puts Cu's and Ag's filled d levels too high, so such a compound's gap is typically 0.6 to 1.1 eV too narrow, and can close."], "structure": {"cell": {"a": 5.79, "c": 9.119}, "sites": [["Ag", "4a", 0, 0, 0], ["B", "4b", 0, 0, 0.5], ["Se", "8d", 0.3302, 0.25, 0.125]], "relaxed_in": "r²SCAN", "starting_structure": "a calculated one from the Alexandria database"}, "values": {"electronic_permittivity": 7.47, "refractive_index": 2.73, "principal_refractive_indices": [2.65, 2.775, 2.775], "birefringence": 0.125, "reflectance_below_the_gap": 0.216, "electronic_polarisability_Å3_per_formula_unit": 12.5, "electronic_permittivity_tensor": [[7.7, 0, 0], [0, 7.7, 0], [0, 0, 7.02]], "born_charges_e": [{"site": "Ag", "mean": 1.2, "tensor": [[1.35, -0.04, 0], [0.04, 1.35, 0], [0, 0, 0.89]]}, {"site": "B", "mean": 1.71, "tensor": [[1.77, -0.23, 0], [0.23, 1.77, 0], [0, 0, 1.61]]}, {"site": "Se", "mean": -1.46, "tensor": [[-1.37, 0, 0], [0, -1.74, 0.5], [0, 0.31, -1.25]]}]}, "ground_state": {"method": "r²SCAN", "program": "dft", "energy_above_hull_meV_per_atom": 54, "magnetic_order": "none"}, "run_times": {"this_property": ["HSE06 single point (8 atoms, 3×3×3 k-mesh): 11 s on 16 vCPUs (AMD EPYC).", "HSE06 DFPT permittivity and Born charges with their ground state (8 atoms, 3×3×3 k-mesh, 4×4×4 k-mesh for the field's response in a reduced basis, 8×8×8 k-mesh for the sum of the electric susceptibility, 2×2×2 k-mesh for the exact exchange in that response): 6.4 min on 16 vCPUs (AMD EPYC).", "Together these used 1.8 vCPU-hours."]}}